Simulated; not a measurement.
{"formula": "Cs3Pb2P7O21", "space_group": "P-1", "property": "electric field gradients and quadrupole couplings", "method": {"name": "r²SCAN", "program": "dft", "known_error": "In our tests on 74 crystals, 83 quadrupole couplings of various elements lay typically 10% from the measured ones, and within 25% four times in five, though small ones can be far off."}, "notes": ["The gradients are for atoms at rest. Vzz is the tensor's principal value of largest size. A coupling is the size of eQVzz/h, for the isotope's tabulated quadrupole moment Q (Stone, IAEA, INDC(NDS)-0833, 2021). A site's number counts its element's sites in the structure's order.", "Spin–orbit coupling is left out, which can move the gradients at and beside Pb. In our tests it moved some heavy elements' by next to nothing, and Bi's in Bi₂Se₃ by over half.", "We haven't compared a gradient at Pb1 and Pb2 with measurement, so the known error doesn't cover it.", "The remaining notes are on the crystal's structure and ground state.", "The gap in r²SCAN is typically 20 to 30% too narrow, by our tests.", "With spin–orbit coupling a gap in r²SCAN is usually too narrow, so it needn't be nearer the real one than the gap without."], "caution": "Some of these results are doubtful; see the notes after them.", "values": {"sites": {"Cs1": {"Vzz_1e21_V_per_m2": -6.41, "asymmetry": 0.89, "isotope": "133Cs", "quadrupole_coupling_size_MHz": 0.531, "highest_NQR_line_MHz": 0.104}, "Cs2": {"Vzz_1e21_V_per_m2": -5.49, "asymmetry": 0.67, "isotope": "133Cs", "quadrupole_coupling_size_MHz": 0.455, "highest_NQR_line_MHz": 0.093}, "Cs3": {"Vzz_1e21_V_per_m2": -7.79, "asymmetry": 0.87, "isotope": "133Cs", "quadrupole_coupling_size_MHz": 0.646, "highest_NQR_line_MHz": 0.127}, "Pb1": {"Vzz_1e21_V_per_m2": -10.0, "asymmetry": 0.13}, "Pb2": {"Vzz_1e21_V_per_m2": -3.81, "asymmetry": 0.23}, "P1": {"Vzz_1e21_V_per_m2": -8.57, "asymmetry": 0.48}, "P2": {"Vzz_1e21_V_per_m2": -8.0, "asymmetry": 0.67}, "P3": {"Vzz_1e21_V_per_m2": -7.93, "asymmetry": 0.47}, "P4": {"Vzz_1e21_V_per_m2": -8.33, "asymmetry": 0.46}, "P5": {"Vzz_1e21_V_per_m2": -7.52, "asymmetry": 0.69}, "P6": {"Vzz_1e21_V_per_m2": -8.13, "asymmetry": 0.42}, "P7": {"Vzz_1e21_V_per_m2": -7.2, "asymmetry": 0.66}, "O1": {"Vzz_1e21_V_per_m2": 12.7, "asymmetry": 0.41, "Vzz_axis": "at 25° to its shortest bond (to P)", "isotope": "17O", "quadrupole_coupling_size_MHz": 7.89, "highest_NQR_line_MHz": 2.3}, "O2": {"Vzz_1e21_V_per_m2": 8.35, "asymmetry": 0.26, "Vzz_axis": "towards a neighbouring P", "isotope": "17O", "quadrupole_coupling_size_MHz": 5.17, "highest_NQR_line_MHz": 1.53}, "O3": {"Vzz_1e21_V_per_m2": 8.49, "asymmetry": 0.21, "Vzz_axis": "towards a neighbouring P", "isotope": "17O", "quadrupole_coupling_size_MHz": 5.26, "highest_NQR_line_MHz": 1.56}, "O4": {"Vzz_1e21_V_per_m2": 13.1, "asymmetry": 0.39, "Vzz_axis": "at 24° to its shortest bond (to P)", "isotope": "17O", "quadrupole_coupling_size_MHz": 8.1, "highest_NQR_line_MHz": 2.36}, "O5": {"Vzz_1e21_V_per_m2": 13.2, "asymmetry": 0.32, "Vzz_axis": "at 22° to its shortest bond (to P)", "isotope": "17O", "quadrupole_coupling_size_MHz": 8.15, "highest_NQR_line_MHz": 2.4}, "O6": {"Vzz_1e21_V_per_m2": 8.29, "asymmetry": 0.29, "Vzz_axis": "towards a neighbouring P", "isotope": "17O", "quadrupole_coupling_size_MHz": 5.13, "highest_NQR_line_MHz": 1.51}, "O7": {"Vzz_1e21_V_per_m2": 13.1, "asymmetry": 0.58, "Vzz_axis": "at 24° to its shortest bond (to P)", "isotope": "17O", "quadrupole_coupling_size_MHz": 8.14, "highest_NQR_line_MHz": 2.31}, "O8": {"Vzz_1e21_V_per_m2": 8.16, "asymmetry": 0.12, "Vzz_axis": "towards a neighbouring P", "isotope": "17O", "quadrupole_coupling_size_MHz": 5.05, "highest_NQR_line_MHz": 1.51}, "O9": {"Vzz_1e21_V_per_m2": 7.66, "asymmetry": 0.29, "Vzz_axis": "towards a neighbouring P", "isotope": "17O", "quadrupole_coupling_size_MHz": 4.74, "highest_NQR_line_MHz": 1.4}, "O10": {"Vzz_1e21_V_per_m2": 13.1, "asymmetry": 0.38, "Vzz_axis": "at 23° to its shortest bond (to P)", "isotope": "17O", "quadrupole_coupling_size_MHz": 8.13, "highest_NQR_line_MHz": 2.37}, "O11": {"Vzz_1e21_V_per_m2": 8.09, "asymmetry": 0.17, "Vzz_axis": "towards a neighbouring P", "isotope": "17O", "quadrupole_coupling_size_MHz": 5.01, "highest_NQR_line_MHz": 1.49}, "O12": {"Vzz_1e21_V_per_m2": 8.54, "asymmetry": 0.25, "Vzz_axis": "towards a neighbouring P", "isotope": "17O", "quadrupole_coupling_size_MHz": 5.29, "highest_NQR_line_MHz": 1.57}, "O13": {"Vzz_1e21_V_per_m2": 7.94, "asymmetry": 0.17, "Vzz_axis": "towards a neighbouring P", "isotope": "17O", "quadrupole_coupling_size_MHz": 4.92, "highest_NQR_line_MHz": 1.47}, "O14": {"Vzz_1e21_V_per_m2": 13.2, "asymmetry": 0.36, "Vzz_axis": "at 25° to its shortest bond (to P)", "isotope": "17O", "quadrupole_coupling_size_MHz": 8.18, "highest_NQR_line_MHz": 2.39}, "O15": {"Vzz_1e21_V_per_m2": 7.74, "asymmetry": 0.2, "Vzz_axis": "towards a neighbouring P", "isotope": "17O", "quadrupole_coupling_size_MHz": 4.79, "highest_NQR_line_MHz": 1.43}, "O16": {"Vzz_1e21_V_per_m2": 13.4, "asymmetry": 0.44, "Vzz_axis": "at 23° to its shortest bond (to P)", "isotope": "17O", "quadrupole_coupling_size_MHz": 8.32, "highest_NQR_line_MHz": 2.41}, "O17": {"Vzz_1e21_V_per_m2": 7.84, "asymmetry": 0.23, "Vzz_axis": "towards a neighbouring P", "isotope": "17O", "quadrupole_coupling_size_MHz": 4.85, "highest_NQR_line_MHz": 1.44}, "O18": {"Vzz_1e21_V_per_m2": 8.11, "asymmetry": 0.44, "Vzz_axis": "towards a neighbouring P", "isotope": "17O", "quadrupole_coupling_size_MHz": 5.02, "highest_NQR_line_MHz": 1.45}, "O19": {"Vzz_1e21_V_per_m2": 8.5, "asymmetry": 0.15, "Vzz_axis": "towards a neighbouring P", "isotope": "17O", "quadrupole_coupling_size_MHz": 5.26, "highest_NQR_line_MHz": 1.57}, "O20": {"Vzz_1e21_V_per_m2": 8.07, "asymmetry": 0.37, "Vzz_axis": "towards a neighbouring P", "isotope": "17O", "quadrupole_coupling_size_MHz": 5.0, "highest_NQR_line_MHz": 1.46}, "O21": {"Vzz_1e21_V_per_m2": 8.04, "asymmetry": 0.28, "Vzz_axis": "towards a neighbouring P", "isotope": "17O", "quadrupole_coupling_size_MHz": 4.98, "highest_NQR_line_MHz": 1.47}}}, "structure": {"cell": {"a": 6.805, "b": 7.916, "c": 22.226, "alpha": 86.49, "beta": 83.11, "gamma": 65.88}, "sites": [["Cs", "2i", 0.128, 0.3144, 0.2355], ["Cs", "2i", 0.2475, 0.7902, 0.8881], ["Cs", "2i", 0.3011, 0.8021, 0.4211], ["Pb", "2i", 0.3937, 0.8302, 0.1146], ["Pb", "2i", 0.4145, 0.8109, 0.6244], ["P", "2i", 0.0135, 0.338, 0.9342], ["P", "2i", 0.0396, 0.5955, 0.5887], ["P", "2i", 0.0453, 0.8786, 0.2659], ["P", "2i", 0.195, 0.2549, 0.5177], ["P", "2i", 0.2745, 0.2723, 0.038], ["P", "2i", 0.3628, 0.1517, 0.7462], ["P", "2i", 0.4663, 0.5593, 0.2493], ["O", "2i", -0.0011, 0.2986, 0.4762], ["O", "2i", 0.0466, -0.0008, 0.6806], ["O", "2i", 0.0452, 0.8057, 0.0888], ["O", "2i", 0.0666, 0.3892, 0.5742], ["O", "2i", 0.0862, 0.269, 0.0016], ["O", "2i", 0.1061, 0.9574, 0.2077], ["O", "2i", 0.1049, 0.2255, 0.7461], ["O", "2i", 0.1599, 0.3226, 0.3687], ["O", "2i", 0.1747, 0.3989, 0.8995], ["O", "2i", 0.2122, 0.4885, 0.0484], ["O", "2i", 0.2485, 0.0628, 0.5411], ["O", "2i", 0.2497, 0.5879, 0.6045], ["O", "2i", 0.2492, 0.183, 0.0981], ["O", "2i", 0.2501, 0.7002, 0.2871], ["O", "2i", 0.3618, 0.3131, 0.4855], ["O", "2i", 0.3622, 0.3569, 0.7416], ["O", "2i", 0.43, 0.564, 0.1841], ["O", "2i", 0.4313, 0.0624, 0.8055], ["O", "2i", 0.461, 0.6252, 0.7204], ["O", "2i", 0.4764, 0.0496, 0.6895], ["O", "2i", 0.4901, 0.2018, 0.0021]], "relaxed_in": "r²SCAN", "starting_structure": "a measured one from the Crystallography Open Database"}, "ground_state": {"method": "r²SCAN", "program": "dft", "energy_above_hull_meV_per_atom": 0, "magnetic_order": "none"}, "notes_on_the_results": {"notes": ["By Löwdin's projections, O14's p orbital along the axis of Vzz holds 1.48 electrons, and the two across it 1.80 each on average; O16's p orbital along the axis of Vzz holds 1.48 electrons, and the two across it 1.80 each on average; O5's p orbital along the axis of Vzz holds 1.48 electrons, and the two across it 1.80 each on average. These counts move charge from anions to cations, so they compare only between sites with like neighbours, and to about 0.03 electron. In our tests such counts followed large changes of a gradient, but not always those of about 10%.", "Where the asymmetry is near 1, Vzz's sign and axis say little.", "The remaining notes are on the crystal's structure and ground state.", "The ground state's band edges weren't searched for again with spin–orbit coupling, so its gap with that may be too wide."]}, "run_times": {"this_property": ["r²SCAN single point with electric field gradients (66 atoms, 50 k-points): 56 s on 16 vCPUs (AMD EPYC).", "r²SCAN single point (66 atoms, 50 k-points): 1.8 min on 16 vCPUs (AMD EPYC).", "Together these used 44 vCPU-minutes."]}}